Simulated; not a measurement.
{"formula": "Ba2CrO4", "space_group": "P2_1/c", "property": "band gap", "method": {"name": "HSE06, without phonons or spin–orbit coupling", "program": "dft", "known_error": "In our tests on 44 magnetic insulators of 3d metals, HSE06 missed the measured gap, mostly an edge of absorption, by 0.7 eV on average, and was usually too wide."}, "notes": ["Excitations within a partly filled d shell can absorb light far below this gap.", "Coordinates of k are in the reciprocal axes of the conventional cell.", "The remaining notes are on the crystal's structure and ground state.", "r²SCAN+U can choose the wrong magnetic order, or give one to a crystal that really has none."], "caution": "The crystal's structure or ground state is in some doubt; see the notes after the results.", "structure": {"cell": {"a": 5.973, "b": 7.636, "c": 11.802, "beta": 117.62}, "sites": [["Ba", "4e", 0.0358, -0.0024, 0.3036], ["Ba", "4e", 0.3156, 0.6533, 0.5742], ["Cr", "4e", 0.3367, 0.2184, 0.5803], ["O", "4e", 0.1476, 0.178, 0.1403], ["O", "4e", 0.2199, 0.1848, 0.9246], ["O", "4e", 0.2993, 0.5089, 0.0758], ["O", "4e", 0.3451, 0.7169, 0.3346]], "relaxed_in": "r²SCAN+U (U = 1 eV on Cr)", "starting_structure": "a guess, made by putting other elements into another crystal's structure, and relaxing or resizing it with learned potentials"}, "values": {"band_gap_eV": 3.42, "gap_type": "indirect", "valence_top_at": "zone-boundary point k = (0, 0.5, 0)", "conduction_bottom_at": "Γ", "least_direct_gap_eV": 3.5, "least_direct_gap_at": "Γ", "sizes_of_the_largest_moments_within_atomic_spheres_μB": {"Cr": 1.5}}, "ground_state": {"method": "r²SCAN+U", "program": "dft", "energy_above_hull_meV_per_atom": 0, "band_gap_eV": 1.97, "magnetic_order": "antiferromagnetic", "kind_of_order_is_decided_in_this_method": false}, "notes_on_the_results": {"notes": ["The remaining notes are on the crystal's structure and ground state.", "The magnetic order is undecided, since the lowest states are too close to rank with confidence.", "The gap depends on the order: in r²SCAN+U and on the same k-points, another state, with a net moment of 1.0 μB per formula unit, has a gap that is 0.12 eV narrower."]}, "run_times": {"this_property": ["HSE06 single point with band energies (28 atoms, 18 k-points, bands at 6 k-points, spin-polarised): 82 s on 16 vCPUs (AMD EPYC)."]}}